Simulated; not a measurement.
{"series": "Core levels after a step on Si(100)-(2×1), with one H on each dimer atom: NiL₂ binds at Si–H and loses L as HL", "what_changes": "the ligand L", "about": "These values are gathered from the members' own records, and the series may have further members that aren't given here. A pair of members is compared in the methods that have both. The methods disagree on it if two put it in opposite orders, each by more than any stated margin, and it's otherwise too close to tell if one is within that margin. Signs are counted likewise. A percentage is null where the mean size is within the margin. Agreement between methods doesn't show that they're right.", "quantities": [{"quantity": "Ni 2p3/2 binding energy from the clean face's vacuum level, in eV", "methods_and_checks": ["Plane-wave PAW DFT in VASP 6.6.1, as the difference of total energies with and without a core hole, corrected on a surface for the hole's periodic images. Each functional takes the same structure, which r²SCAN+rVV10 in our DFT code relaxed, mostly from a learned potential's proposal. Each element's binding energies are tied to one measured line, so the functionals' agreement on their size shows little, and it's their changes between members that test them. The runs have a frozen core, and on our test molecules r²SCAN's 2p shifts of Al, Si, P and S were on average 6 to 7% larger than all-electron PySCF's, by up to 0.6 eV, and some metals' were off by as large a share or more. A small shift whose initial- and final-state parts nearly cancel can be off by a larger one. A member with unlike atoms of an element gives the sort that its note names. Unless the quantity names an element, that atom can be of another element from one member to the next, as the one that binds comes first. Outside metals each face has its own zero, its vacuum level, so a change of binding energy between faces includes that of their potentials, and spectra wouldn't show it as it stands. Members can differ in their site and coverage, and their own records have the known errors."], "members": [{"member": "Cp", "note": "2p3/2 of Ni in C5H5Ni, bonded to 5 C, and to 3 Si of the surface; its sort is unchecked against measurements", "r²SCAN": 858.15, "HSE06": 858.31, "PBEsol": 858.03}, {"member": "acac", "note": "2p3/2 of Ni in C5H7NiO2, bonded to 2 O, and to 2 Si of the surface; its sort is unchecked against measurements", "r²SCAN": 857.22, "HSE06": 857.6, "PBEsol": 857.04}, {"member": "iPr-amd", "note": "2p3/2 of Ni in C8H18N2Ni, bonded to H and 2 N, and to 2 Si of the surface; its sort is unchecked against measurements", "r²SCAN": 857.81, "HSE06": 858.3, "PBEsol": 857.61}], "agreement": {"margin": 0.1, "all methods": {"on_each_member's_sign": {"agree": 3, "disagree": 0}, "on_each_pair's_order": {"agree": 2, "disagree": 0, "too_close_to_tell": 1}}, "HSE06 against r²SCAN": {"on_each_member's_sign": {"agree": 3, "disagree": 0}, "on_each_pair's_order": {"agree": 2, "disagree": 0, "too_close_to_tell": 1}, "mean_difference": 0.343, "mean_absolute_difference_as_percent_of_the_mean_size": 0.0, "mean_absolute_difference_in_changes_between_members_as_percent_of_their_mean_size": 35.5}, "PBEsol against r²SCAN": {"on_each_member's_sign": {"agree": 3, "disagree": 0}, "on_each_pair's_order": {"agree": 3, "disagree": 0}, "mean_difference": -0.167, "mean_absolute_difference_as_percent_of_the_mean_size": 0.0, "mean_absolute_difference_in_changes_between_members_as_percent_of_their_mean_size": 8.6}}}, {"quantity": "C 1s binding energy from the clean face's vacuum level, in eV", "methods_and_checks": ["Plane-wave PAW DFT in VASP 6.6.1, as the difference of total energies with and without a core hole, corrected on a surface for the hole's periodic images. Each functional takes the same structure, which r²SCAN+rVV10 in our DFT code relaxed, mostly from a learned potential's proposal. Each element's binding energies are tied to one measured line, so the functionals' agreement on their size shows little, and it's their changes between members that test them. The runs have a frozen core, and on our test molecules r²SCAN's 2p shifts of Al, Si, P and S were on average 6 to 7% larger than all-electron PySCF's, by up to 0.6 eV, and some metals' were off by as large a share or more. A small shift whose initial- and final-state parts nearly cancel can be off by a larger one. A member with unlike atoms of an element gives the sort that its note names. Unless the quantity names an element, that atom can be of another element from one member to the next, as the one that binds comes first. Outside metals each face has its own zero, its vacuum level, so a change of binding energy between faces includes that of their potentials, and spectra wouldn't show it as it stands. Members can differ in their site and coverage, and their own records have the known errors."], "members": [{"member": "Cp", "note": "1s of C in C5H5Ni, bonded to H, 2 C and Ni; its own record has a doubt; its sort is unchecked against measurements. Its energy was slow to settle, probably as electrons drifted into a level that the hole pulls down, so every functional's value may include some or all of that transfer.", "r²SCAN": 289.19, "HSE06": 289.24, "PBEsol": 289.24}, {"member": "acac", "note": "1s of C in C5H7NiO2, bonded to O and 2 C; its own record has a doubt; its sort is unchecked against measurements. Its energy was slow to settle, probably as electrons drifted into a level that the hole pulls down, so every functional's value may include some or all of that transfer.", "HSE06": 291.06, "PBEsol": 290.7}, {"member": "iPr-amd", "note": "1s of C in C8H18N2Ni, bonded to H, N and 2 C; its sort is unchecked against measurements", "r²SCAN": 290.59, "HSE06": 290.59, "PBEsol": 290.62}]}, {"quantity": "shift from the substrate's own line, of a surface atom that the species has changed, in eV", "methods_and_checks": ["Plane-wave PAW DFT in VASP 6.6.1, as the difference of total energies with and without a core hole, corrected on a surface for the hole's periodic images. Each functional takes the same structure, which r²SCAN+rVV10 in our DFT code relaxed, mostly from a learned potential's proposal. Each element's binding energies are tied to one measured line, so the functionals' agreement on their size shows little, and it's their changes between members that test them. The runs have a frozen core, and on our test molecules r²SCAN's 2p shifts of Al, Si, P and S were on average 6 to 7% larger than all-electron PySCF's, by up to 0.6 eV, and some metals' were off by as large a share or more. A small shift whose initial- and final-state parts nearly cancel can be off by a larger one. A member with unlike atoms of an element gives the sort that its note names. Unless the quantity names an element, that atom can be of another element from one member to the next, as the one that binds comes first. Outside metals each face has its own zero, its vacuum level, so a change of binding energy between faces includes that of their potentials, and spectra wouldn't show it as it stands. Members can differ in their site and coverage, and their own records have the known errors."], "members": [{"member": "Cp", "note": "2p3/2 of surface Si bonded to 3 Si, and to Ni of the species; its sort is unchecked against measurements", "r²SCAN": 0.02, "HSE06": 0.02, "PBEsol": 0.03}, {"member": "acac", "note": "2p3/2 of surface Si bonded to 3 Si, and to Ni of the species; its sort is unchecked against measurements", "r²SCAN": -0.08, "HSE06": -0.06, "PBEsol": -0.04}, {"member": "iPr-amd", "note": "2p3/2 of surface Si bonded to 3 Si, and to Ni of the species; its sort is unchecked against measurements", "r²SCAN": -0.4, "HSE06": -0.46, "PBEsol": -0.33}], "agreement": {"margin": 0.1, "all methods": {"on_each_member's_sign": {"agree": 1, "disagree": 0, "too_close_to_tell": 2}, "on_each_pair's_order": {"agree": 2, "disagree": 0, "too_close_to_tell": 1}}, "HSE06 against r²SCAN": {"on_each_member's_sign": {"agree": 1, "disagree": 0, "too_close_to_tell": 2}, "on_each_pair's_order": {"agree": 2, "disagree": 0, "too_close_to_tell": 1}, "mean_difference": -0.0133, "mean_absolute_difference_as_percent_of_the_mean_size": 16.0, "mean_absolute_difference_in_changes_between_members_as_percent_of_their_mean_size": 19.0}, "PBEsol against r²SCAN": {"on_each_member's_sign": {"agree": 1, "disagree": 0, "too_close_to_tell": 2}, "on_each_pair's_order": {"agree": 2, "disagree": 0, "too_close_to_tell": 1}, "mean_difference": 0.04, "mean_absolute_difference_as_percent_of_the_mean_size": 24.0, "mean_absolute_difference_in_changes_between_members_as_percent_of_their_mean_size": 14.3}}}]}